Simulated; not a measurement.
{"formula": "RbSnS4", "space_group": "P2_1/c", "property": "electric field gradients and quadrupole couplings", "method": {"name": "r²SCAN+rVV10", "program": "dft", "known_error": "In our tests on 74 crystals, 83 quadrupole couplings of various elements lay typically 10% from the measured ones, and within 25% four times in five, though small ones can be far off."}, "notes": ["The gradients are for atoms at rest. Vzz is the tensor's principal value of largest size. A coupling is the size of eQVzz/h, for the isotope's tabulated quadrupole moment Q (Stone, IAEA, INDC(NDS)-0833, 2021). A site's number counts its element's sites in the structure's order.", "Spin–orbit coupling is left out, which can move the gradients at and beside Sn. In our tests it moved some heavy elements' by next to nothing, and Bi's in Bi₂Se₃ by over half.", "The remaining notes are on the crystal's structure and ground state.", "The gap in r²SCAN+rVV10 is typically 20 to 30% too narrow, by our tests."], "caution": "Some of these results are doubtful; see the notes after them.", "structure": {"cell": {"a": 9.762, "b": 10.014, "c": 14.787, "beta": 111.85}, "sites": [["Rb", "4e", 0.122, 0.2256, 0.0922], ["Rb", "4e", 0.353, 0.6319, 0.2044], ["Sn", "4e", 0.3098, 0.0002, 0.4046], ["Sn", "4e", 0.4892, 0.6747, 0.514], ["S", "4e", 0.0055, 0.6415, 0.6948], ["S", "4e", 0.0342, 0.6568, 0.2293], ["S", "4e", 0.048, 0.057, 0.4006], ["S", "4e", 0.2119, 0.567, 0.7216], ["S", "4e", 0.2471, 0.7252, 0.9614], ["S", "4e", 0.3445, 0.2298, 0.3357], ["S", "4e", 0.4133, 0.0364, 0.0812], ["S", "4e", 0.4368, 0.1028, 0.5752]], "relaxed_in": "r²SCAN+rVV10", "starting_structure": "a calculated one from the Materials Project"}, "values": {"sites": {"Rb1": {"Vzz_1e21_V_per_m2": 3.65, "asymmetry": 0.66, "Vzz_axis": "at 74° to its shortest bond (to S)", "isotope": "87Rb", "quadrupole_coupling_size_MHz": 11.8, "highest_NQR_line_MHz": 6.31}, "Rb2": {"Vzz_1e21_V_per_m2": 3.42, "asymmetry": 0.49, "Vzz_axis": "at 68° to its shortest bond (to S)", "isotope": "87Rb", "quadrupole_coupling_size_MHz": 11.0, "highest_NQR_line_MHz": 5.73}, "Sn1": {"Vzz_1e21_V_per_m2": 2.03, "asymmetry": 0.64}, "Sn2": {"Vzz_1e21_V_per_m2": 13.1, "asymmetry": 0.39}, "S1": {"Vzz_1e21_V_per_m2": -27.3, "asymmetry": 0.53, "isotope": "33S", "quadrupole_coupling_size_MHz": 45.8, "highest_NQR_line_MHz": 23.9}, "S2": {"Vzz_1e21_V_per_m2": -27.8, "asymmetry": 0.52, "isotope": "33S", "quadrupole_coupling_size_MHz": 46.7, "highest_NQR_line_MHz": 24.4}, "S3": {"Vzz_1e21_V_per_m2": 22.0, "asymmetry": 0.71, "isotope": "33S", "quadrupole_coupling_size_MHz": 36.9, "highest_NQR_line_MHz": 20.0}, "S4": {"Vzz_1e21_V_per_m2": 21.9, "asymmetry": 0.71, "isotope": "33S", "quadrupole_coupling_size_MHz": 36.8, "highest_NQR_line_MHz": 19.9}, "S5": {"Vzz_1e21_V_per_m2": -12.3, "asymmetry": 0.92, "isotope": "33S", "quadrupole_coupling_size_MHz": 20.6, "highest_NQR_line_MHz": 11.7}, "S6": {"Vzz_1e21_V_per_m2": -12.7, "asymmetry": 0.87, "isotope": "33S", "quadrupole_coupling_size_MHz": 21.4, "highest_NQR_line_MHz": 12.0}, "S7": {"Vzz_1e21_V_per_m2": 12.5, "asymmetry": 0.99, "isotope": "33S", "quadrupole_coupling_size_MHz": 21.0, "highest_NQR_line_MHz": 12.1}, "S8": {"Vzz_1e21_V_per_m2": -5.82, "asymmetry": 0.68, "isotope": "33S", "quadrupole_coupling_size_MHz": 9.77, "highest_NQR_line_MHz": 5.25}}}, "ground_state": {"method": "r²SCAN+rVV10", "program": "dft", "energy_above_hull_meV_per_atom": 0, "magnetic_order": "none"}, "notes_on_the_results": {"notes": ["Where the asymmetry is near 1, Vzz's sign and axis say little."]}, "run_times": {"this_property": ["r²SCAN+rVV10 single point with electric field gradients (48 atoms, 36 k-points): 43 s on 16 vCPUs (AMD EPYC)."]}}